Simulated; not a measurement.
{"material": "amorphous Si₆₄Na₂₇P₉ oxide", "nominal_atomic_percent": {"Na": 10.23, "O": 62.12, "P": 3.41, "Si": 24.24}, "how_its_cells_were_made": "The learned potential PET-MAD-S 1.6 cooled 6 melts of about 100 atoms (starting temperature 4000 to 4500 K) at 87 to 99 K/ps, with its pressure corrected to DFT's, to 45% of their starting temperature, and then to 300 K in a few ps. VASP, in r²SCAN+rVV10 without spin, then relaxed each glass's atoms and volume at 0 K. Springs kept the hot anions from pairing. So fast a quench leaves more disorder than a real glass has, and the composition may really crystallise or unmix.", "cells": 6, "density": {"method": "The volume that VASP's r²SCAN+rVV10 gave after the learned potential's quench.", "known_error": "It was 4% from the measured density (root mean square) in 45 oxide glasses and dense films.", "g_per_cm3": 2.34}, "thermal_conductivity": {"method": "Calculated by the harmonic theory of Allen and Feldman, in r²SCAN+rVV10 without spin, by our plane-wave PAW DFT code. That relaxed each cell's atoms again at its volume, to 0.003 eV/Å, and found its force constants by perturbation theory, at 500 eV and Γ. They were interpolated to 4×4×4 wavevectors, with the long-ranged forces of the Born charges. A mode's diffusivity sums its couplings to the others by the heat flux, and we gave that sum's delta function a Gaussian's standard deviation of 1.3 to 1.4 meV, which is four spacings of the lower half of the modes. The modes have Bose–Einstein statistics, and the structure is frozen at every temperature. Anharmonicity, the long free paths of sound waves, any electrons' heat and a film's interfaces are left out.", "known_error": "It usually reads low, and it failed its check on films. For about 55 bulk oxide glasses at room temperature, it gave a median 0.8 of the measured value, and 0.65 to 1.1 for eight in ten. About a quarter of those were measured as diffusivities, which we multiplied by our own heat capacities. For 19 oxide and nitride films the median was 0.8 too, but that range was 0.5 to 1.6, and it predicted the changes between one laboratory's films no better than assuming none. In–Zn and In–Ga–Zn oxides read 0.45 to 0.75, and no oxide of Hf or Zr could be checked. Other temperatures are nearly unchecked, and the cold values can be much lower still, as Si₃N₄'s was at 100 K.", "numerical_tests": "In tests on three to fourteen oxide cells each, other k-points, a higher cutoff or HSE06 moved the value at 300 K by under 2%. Twice the atoms moved Al₂O₃'s by 2%, and SiO₂'s by −1 ± 8%. VASP's force constants, with our own sum, agreed within 3% in two cells.", "at_300_k_w_per_m_k": 0.766, "its_standard_error_over_the_cells": 0.02, "by_cell_at_300_k_w_per_m_k": {"1": 0.695, "2": 0.826, "3": 0.722, "4": 0.793, "5": 0.792, "6": 0.765}, "thermal_diffusivity_at_300_k_mm2_per_s": 0.419, "by_temperature_w_per_m_k": {"100 K": 0.415, "150 K": 0.555, "200 K": 0.648, "250 K": 0.715, "300 K": 0.766, "400 K": 0.836, "500 K": 0.88, "600 K": 0.91}}, "minimum_thermal_conductivity": {"method": "Cahill and Pohl's formula, for comparison, with the speeds of sound from Voigt's averages of VASP's r²SCAN+rVV10 elastic constants. For those a learned potential proposed how the ions follow a strain.", "known_error": "For about 75 oxides and nitrides, the value at 300 K was a median 1.0 times the measured one, and 0.7 to 1.6 for eight in ten. Such cells' Young's moduli average about a fifth under the measured ones, so the speeds are probably a tenth low.", "longitudinal_and_transverse_speeds_km_per_s": [5.09, 2.99], "at_300_k_w_per_m_k": 0.93, "at_high_temperature_w_per_m_k": 1.0}, "thermodynamics": {"method": "Our harmonic sums over the same r²SCAN+rVV10 modes of our DFT code, at constant volume.", "known_error": "They weren't checked against measurements. They leave out anharmonicity, expansion, the glass transition and the configurational entropy.", "heat_capacity_j_per_g_k": {"100 K": 0.323, "150 K": 0.476, "200 K": 0.599, "250 K": 0.699, "300 K": 0.783, "400 K": 0.909, "500 K": 0.995, "600 K": 1.05}, "vibrational_entropy_at_300_k_j_per_k_and_mole_of_atoms": 16.6, "zero_point_energy_mev_per_atom": 95.6}, "vibrations": {"method": "Our sums over the same harmonic r²SCAN+rVV10 modes and Allen–Feldman diffusivities of our DFT code, with the cells pooled. A participation ratio is 1 where all atoms share a mode's energy equally.", "known_error": "They weren't checked against measurements. In four cells of various glasses, VASP's wavenumbers agreed within about 5 cm⁻¹ (root mean square). So small a cell describes the lowest band poorly, and overstates a localised mode's participation ratio.", "columns": ["per cent of the modes", "their mean diffusivity in mm²/s", "per cent of the conductivity at 300 K", "their mean participation ratio at Γ", "per cent of the infrared intensity at Γ, by the Born charges of every cell"], "by_wavenumber_per_cm": {"0 to 100": [8.5, 0.699, 22.3, 0.36, 0.5], "100 to 200": [15.1, 0.543, 29.6, 0.35, 1.7], "200 to 300": [12.6, 0.446, 18.9, 0.39, 2.0], "300 to 400": [12.0, 0.349, 12.6, 0.44, 4.1], "400 to 500": [11.1, 0.271, 7.9, 0.42, 10.2], "500 to 600": [5.4, 0.181, 2.2, 0.33, 3.2], "600 to 700": [4.5, 0.246, 2.0, 0.33, 2.4], "700 to 800": [6.0, 0.233, 2.0, 0.28, 5.4], "800 to 900": [4.3, 0.112, 0.6, 0.18, 5.1], "900 to 1000": [3.5, 0.077, 0.2, 0.09, 15.4], "1000 to 1100": [7.6, 0.171, 0.8, 0.18, 31.2], "1100 to 1200": [6.8, 0.245, 0.8, 0.19, 13.8], "1200 to 1300": [2.5, 0.142, 0.1, 0.06, 4.9], "1300 to 1400": [0.1, 0.026, 0.0, 0.02, 0.1]}}, "dielectric_response": {"method": "Perturbation theory in r²SCAN+rVV10 by our DFT code, on a shifted 2×2×2 mesh, with the ions' part from the harmonic modes at Γ. One soft mode can dominate that part in a cell, so these are medians over every cell.", "known_error": "These weren't themselves checked against measurements. In 356 oxide cells both constants were a median 2% above those of a method in VASP, whose static constant erred by about 25% against measured oxides. That one was 1.6 to 1.8 times too high for five of nine films with much La or Zr, and only 0.4 to 0.6 of the four highest measured constants, those of Nb₂O₅, SrTa₂O₆, LaLuO₃ and a bismuth borate.", "electronic_dielectric_constant": 2.2, "static_dielectric_constant": 5.2, "mean_born_charges_e": {"Na": 1.09, "O": -1.57, "P": 3.18, "Si": 3.13}}, "run_times": ["r²SCAN+rVV10 relaxation, perturbation theory with a field and Allen–Feldman sums in our DFT code, 6 runs (96 to 102 atoms): 396 to 754 s each on 16 vCPUs (AMD EPYC, Intel Xeon)."]}